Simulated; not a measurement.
{"formula": "Rb2Cd2Be3F12", "space_group": "P2_13", "property": "band gap", "method": {"name": "HSE06, without phonons or spin–orbit coupling, but for the values that name the coupling", "program": "dft"}, "values": {"band_gap_eV": 7.57, "gap_type": "indirect, but nearly direct", "valence_top_at": "X", "conduction_bottom_at": "Γ", "least_direct_gap_eV": 7.59, "least_direct_gap_at": "Γ", "band_gap_with_spin_orbit_eV": 7.56}, "structure": {"cell": {"a": 10.397}, "sites": [["Rb", "4a", 0.0563, 0.0563, 0.0563], ["Rb", "4a", 0.2945, 0.2945, 0.2945], ["Cd", "4a", 0.5773, 0.5773, 0.5773], ["Cd", "4a", 0.8352, 0.8352, 0.8352], ["Be", "12b", 0.0258, 0.7399, 0.1249], ["F", "12b", -0.0038, 0.6011, 0.167], ["F", "12b", 0.0092, 0.8303, 0.242], ["F", "12b", 0.0228, 0.9288, 0.7877], ["F", "12b", 0.0708, 0.164, 0.7507]], "relaxed_in": "r²SCAN", "starting_structure": "a measured one from the Crystallography Open Database"}, "ground_state": {"method": "r²SCAN", "program": "dft", "energy_above_hull_meV_per_atom": 7, "band_gap_eV": 6.13, "magnetic_order": "none"}, "notes_on_the_results": {"notes": ["The gap with spin–orbit coupling is HSE06's, less the 0.01 eV that the coupling takes from the gap in r²SCAN on this structure."], "on_the_method": {"known_error": "In our tests on 19 halides to which it gave over 6 eV, HSE06 was 2 eV narrower than the measured gap on average."}}, "run_times": {"this_property": ["HSE06 single point with band energies (76 atoms, 4 k-points, bands at 2 k-points): 40 s on 32 vCPUs (Intel Xeon).", "r²SCAN+SOC single point with band energies (76 atoms, 3×3×3 k-mesh, with a search for the band edges over many further k-points): 6.0 min on 16 vCPUs (AMD EPYC).", "Together these used 2.0 vCPU-hours.", "Of these, the runs added for a study of the band edges with spin–orbit coupling (methods run: r²SCAN+SOC) used 97 vCPU-minutes.", "A calculation may also rest on runs that weren't added for it."]}}